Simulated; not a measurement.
{"formula": "TiSnO3", "space_group": "P2_1/m", "property": "point defect", "of": {"defect": "interstitial Ti"}, "method": {"name": "r²SCAN+rVV10 supercell at one k-point, searched from several starting structures in PBEsol, relaxed in VASP, given its energies by single points in our DFT code, corrected for its size, and set against HSE06's band edges", "program": "VASP 6.6.1 for the supercells' structures, with our DFT code for their energies, our DFT code for the band edges and the permittivity, and pydefect 0.10.1 for the correction", "known_error": "This sort of defect wasn't checked systematically, but donors' levels deeper than 0.1 eV were 0.4 eV from measured ones on average, and anion vacancies' 0.6 eV; formation energies were 0.5 eV off for Schottky and Frenkel pairs, nearly all in halides, and a like calculation of neutral oxygen vacancies was 0.8 eV off. All those tests but the oxygen vacancies' had VASP's energies for the supercells, and not our DFT code's. The cells weren't relaxed again in our DFT code, which would usually change the energies only slightly. A capture's relaxation and emission peak are more sensitive to that."}, "notes": ["Charges from +4 to 0 were calculated, in a supercell of 60 atoms whose images lie 9.6 Å apart. There, at one mean-value k-point, away from Γ, VASP relaxed 18 defect structures with PBEsol, and then, with r²SCAN+rVV10, the best at each charge that the defect held. A relaxation stops, often at its first step in the second functional, once it is predicted to gain under 4 meV more in the first or 8 meV in the second, and that gain is counted. One that runs out of steps may have up to 50 meV left. The size correction (after Kumagai and Oba) uses a static permittivity of 11 to 38 by axis.", "Where Ti has a partly filled d or f shell, its levels are less sure, since r²SCAN misplaces such a shell.", "The remaining notes are on the crystal's structure and ground state.", "The gap in r²SCAN+rVV10 is typically 20 to 30% too narrow, by our tests."], "caution": "Some of these results are doubtful; see the notes after them.", "structure": {"cell": {"a": 6.151, "b": 3.658, "c": 6.702, "beta": 111.4}, "sites": [["Ti", "2e", 0.0178, 0.25, 0.1936], ["Sn", "2e", 0.4196, 0.25, 0.7225], ["O", "2e", 0.0532, 0.25, 0.902], ["O", "2e", 0.3091, 0.25, 0.3865], ["O", "2e", 0.8059, 0.25, 0.3269]], "relaxed_in": "r²SCAN+rVV10", "starting_structure": "a calculated one from the Alexandria database"}, "values": {"host_band_gap_eV": 3.09, "stable_charges": [4, 3, 2, 1, 0], "further_charges_may_be_stable": true, "transition_levels": [{"charges": "+4/+3", "above_valence_band_eV": 1.27, "below_conduction_band_eV": 1.82}, {"charges": "+3/+2", "above_valence_band_eV": 1.74, "below_conduction_band_eV": 1.35}, {"charges": "+2/+1", "above_valence_band_eV": null, "below_conduction_band_eV": null}, {"charges": "+1/0", "above_valence_band_eV": null, "below_conduction_band_eV": null}], "formation_energy_with_fermi_level_at_valence_band_top_eV": {"+4": -2.26, "+3": -0.99, "+2": 0.74, "+1": null, "0": null}, "formation_energy_with_fermi_level_in_mid_gap_eV": 3.63, "growth_for_these_energies": {"favours_the_defect": "most", "chemical_potentials_from_elements_at_0_K_eV": {"Ti": -4.28}, "in_equilibrium_with": ["the phases into which the crystal would decompose, in its place", "elemental Sn", "solid SnO₂ from the Materials Project", "solid TiO₂ from the Materials Project"]}, "unpaired_electrons": {"+4": 0, "+3": 1, "+2": 0, "+1": null}, "capture_of_a_carrier": {"charge_before": 2, "captures": "hole", "zero_phonon_line_eV": 1.74, "relaxation_energy_eV": 0.63, "mean_phonon_energy_meV": 69, "huang_rhys_factor": 9.1, "classical_barrier_to_nonradiative_capture_eV": 0.48, "emission_peak_if_radiative_eV": 1.11, "emission_width_at_300_K_eV": 0.53}}, "ground_state": {"method": "r²SCAN+rVV10", "program": "our DFT code", "energy_above_hull_meV_per_atom": 68, "magnetic_order": "none"}, "notes_on_the_results": {"notes": ["Aligned by the mean electrostatic potential, HSE06's valence-band top lies 0.28 eV below r²SCAN+rVV10's, and its conduction-band bottom 0.60 eV above r²SCAN+rVV10's, whose gap is 2.20 eV with the supercell's settings. These values leave out spin–orbit coupling, which hardly changes the ground state's gap. Unless it is said below, a deep level stays put while those edges move, so its depth changes by that edge's shift.", "The formation energies and levels are from single points in our DFT code with r²SCAN+rVV10, at the same k-point, on the structures that VASP relaxed: the perfect cell's and the defect's at charges of +4, +3, +2, +1 and 0. The elements' energies are our DFT code's too, as the chemical potentials are. The structures, the spins, the orbitals that decide which states count, the band masses and the relaxation that follows a capture are VASP's. So are r²SCAN's own gap and band edges above, and the energy by which the perfect crystal traps a carrier, which therefore compares only roughly with the energies here.", "The level (+1/0) isn't given: a further electron may well be held like the one before it, but this method can't show how deeply. It isn't known whether the defect can turn negative. At a charge of +1 the electron has a wide orbital made of the band's own states, so that electron's energy is counted from the conduction-band bottom, and moves with it from r²SCAN to HSE06.", "At a charge of +4, it has 5 O at 1.81 to 2.06 Å, and 3 Sn atoms have moved 0.6 to 0.7 Å away from it. At a charge of +3, with one unpaired electron and 53% of the atoms' spin on one Ti, it has 5 O at 1.81 to 2.03 Å. At a charge of +2, it has 5 O at 1.82 to 2.11 Å. At a charge of +1, with one unpaired electron and 56% of the atoms' spin on two Ti, it has 5 O at 1.83 to 2.15 Å.", "At a charge of 0 it or the atoms near it can rearrange, but the best such structure that was found misses being stable by 0.28 eV where it comes nearest: it has 3 O at 1.91 to 2.02 Å.", "These energies put the crystal 68 meV per atom above its competing phases of other formulas, so it is taken as level with them, which narrows the chemical potentials' range or fixes them. From its element at 0 K, whatever else that would form, it costs 4.28 eV less.", "At a charge of +2 the defect can capture a hole from the valence-band top, which frees 1.74 eV. The atoms then move, by 2.1 amu^½ Å in mass-weighted distance, and give 0.63 eV to phonons, so the emission peaks at 1.11 eV. Of that relaxation, 0.30 eV is the correction for the cell's size, mostly for the ions' polarisation beyond it. The motion and its forces are only those within the cell. By the forces that set off that motion, the phonons' mean energy is 69 meV, and so the Huang–Rhys factor is 9.1. That makes the band 0.49 eV wide at half its height in the cold, and 0.53 eV at 300 K. The two states' parabolas cross 0.48 eV up, which is the classical barrier to capture without light. Any error in HSE06's gap passes into these energies. Stiff modes rule the phonons' mean energy, so the Huang–Rhys factor is a lower bound. This isn't the light of a transition within Ti's own d or f shells, which wasn't calculated. The hole is taken from its band's edge, though by this method it first traps itself in this crystal, by perhaps 0.30 eV, which would lower the zero-phonon line by as much. In our tests in GaN, this method's emission peaks were 0.15 to 0.9 eV too low.", "These numbers aren't settled, and are only for information. With the Fermi level at the valence-band top, the formation energy came out at 6.46 eV or less at a charge of 0. A bound isn't a run's energy, but that of the next charge with a weakly bound carrier added.", "O₂ is taken as no richer than at 1000 K and 1 bar, and all else is at 0 K. With the Fermi level near enough to the valence-band top its energy is below zero, so it would form until it had pushed the Fermi level back. No growth is in equilibrium with so unstable a crystal. Its own atoms' chemical potentials are on average 0.07 eV higher than those that are used, and one element's may be many times that, which would shift the formation energies, but not the levels.", "The size correction reaches 1.8 eV, so the energy at a charge of +4 is less sure. Each charge's spin was chosen at a k-point that splits degenerate levels, and in PBEsol unless another came close there, so a higher one may be the true one. Only its likeliest places were calculated, so a lower one may have been missed. Only the nearest neighbours are listed, so longer bonds may be left out. In such a compound of Ti, HSE06's gap may be too wide as well as too narrow, and the levels' depths err with it. The edges' error also passes into the formation energies of charged states, and of those with a shallow or localised carrier.", "At some charges this defect may be lower with a carrier that traps itself beside it, since such a trap wasn't sought at every charge. So the values that this is likeliest to change aren't given, and the others are for the structures that were found.", "The remaining notes are on the crystal's structure and ground state.", "Another structure of this formula, one from the Materials Project in space group R-3, lies 41 meV per atom below the crystal."]}, "run_times": {"this_property": ["Our DFT code, r²SCAN single point, 2 runs (10 atoms): 5 s (80 k-points) and 7 s (270 k-points) on 4 vCPUs (AMD EPYC).", "Our DFT code, r²SCAN single point with band energies, 2 runs (10 atoms, 80 k-points): 5 s (bands at 19 k-points) and 9 s (bands at 138 k-points) on 4 vCPUs (AMD EPYC).", "Our DFT code, HSE06 single point with band energies (10 atoms, 80 k-points, bands at 5 k-points): 61 s on 16 vCPUs (AMD EPYC).", "Our DFT code, r²SCAN single point with band energies (10 atoms, 128 k-points, bands at 4 k-points): 8 s on 4 vCPUs (AMD EPYC).", "Our DFT code, r²SCAN DFPT Γ-point phonons, permittivity and Born charges with their ground state (10 atoms, 96 k-points, further k-points of its own for the field's response): 33 s on 16 vCPUs (Intel Xeon).", "pydefect, finite-size charge corrections, 21 runs: 2 to 3 s each on 4 vCPUs (AMD EPYC), summing to 51 s.", "Our DFT code, r²SCAN+rVV10 single point, 6 runs (1 k-point): from 33 s (61 atoms, charged cell) to 97 s (61 atoms, spin-polarised, charged cell) on 4 vCPUs (Intel Xeon), summing to 5.0 min.", "Our DFT code, r²SCAN+rVV10 single point with band energies (10 atoms, 128 k-points, bands at 4 k-points): 17 s on 4 vCPUs (Intel Xeon).", "Its runs, timed or not, include those on the perfect crystal, and any on an element, but not those behind its hull of competing phases."]}}